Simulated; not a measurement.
{"series": "Selective deposition: GaCl₃ [gallium trichloride] on each surface", "what_changes": "the surface", "about": "These values are gathered from the members' own records, and the series may have further members that aren't given here. A pair of members is compared in the methods that have both. The methods disagree on it if two put it in opposite orders, each by more than any stated margin, and it's otherwise too close to tell if one is within that margin. Signs are counted likewise. A percentage is null where the mean size is within the margin. Agreement between methods doesn't show that they're right.", "quantities": [{"quantity": "the whole molecule's adsorption energy, in eV", "methods_and_checks": ["Plane-wave PAW DFT on slabs in the DFT code. Learned potentials proposed the structures, r²SCAN+rVV10 converged them, and any other method is a single point on those. Energies have no zero-point terms. The fastest of the searched reactions is taken for each member, by transition-state theory at 250 °C and 10 Pa, so its sort can change along the series. No rate can exceed the gas's collisions with a site. A star marks what is bound to the surface, and an amorphous face is one small patch, whose sites may not be typical. A product can fall back until its by-product leaves, or until a further step uses it up, which is assumed to take a second. An H atom that splits off an arriving molecule on a metal is assumed not to return. This method's transition states missed our check against measurements: r²SCAN+rVV10 put 18 of 19, mostly of small molecules on silicon and metals, lower against the gas than experiments do, and was off by 0.38 eV on average (76% of their mean size, or 3.7 decades in a rate at 250 °C), and rev-vdW-DF2 by 0.30 eV (59%). A second check judged r²SCAN+rVV10's mean errors by pass marks that we fixed beforehand. Its measurements are mostly of small molecules, and its desorptions mostly of weakly bound ones, near 200 K. The 55 free-energy barriers to desorption from metals were 22% off, mostly too high, which passes, but is no better than guessing one value for all (rev-vdW-DF2 was 30% off, mostly too low, and misses). Without Au and Ag r²SCAN+rVV10's error is 32%, which would miss. The 31 on bare oxides and graphite were 18% off, which passes (rev-vdW-DF2 was 29% off, and misses). The 20 prefactors of desorption were 1.5 decades off, mostly too high, which only just passes, but is no better than guessing one value for all. The 16 free-energy barriers to a first reaction on metals were 26% off, mostly too low, which misses (rev-vdW-DF2 was 26% off, mostly too low, and misses). The 14 free-energy barriers to a layer's decomposition on metals were 51% off, mostly too high, which misses, and is no better than guessing one value for all (rev-vdW-DF2 was 50% off, and misses). The worst was four times too high, in a perfect layer that left its fragments no free site, and 3 more layers gave no value. The 10 chances that a precursor reacts at a collision were 4.2 decades off, too high in 8, which misses, and is no better than guessing one value for all (rev-vdW-DF2 was 4.0 decades off, too high in 8, and misses). About half of those references are our estimates from the dose that saturates a face, whereas the calculation is for its best site. The 12 chances that H₂ or CH₄ reacts at a collision with a metal were 1.6 decades off, too high in 12, which passes (rev-vdW-DF2 was 1.0 decades off, too high in 10, and passes). The 43 full layers' densities were 27% off, which misses. On metals the outcome was right for 42 of 43 molecules that react on heating, and 18 of 27 that leave whole, which misses. Another 5 of its slowest cases hadn't ended. No rate was checked for a precursor of Mo, Ru or Hf, on a native oxide, or for any precursor on a layer. These are calculated steps on ideal slabs, and no forecast of whether or where a film grows, even where the methods agree. A rule that we built on such steps called 22 of 50 published cases of selective deposition rightly (44%), where always saying “no selectivity” gets 25."], "members": [{"member": "amorphous Al₂O₃ with 7.2 OH per nm²", "note": "One of the face's protons moved to, or well towards, another atom under the bound molecule. The binding includes that, and no barrier to it was searched for.", "r²SCAN+rVV10": -2.25, "rev-vdW-DF2": -1.87, "optB88-vdW": -2.04, "HSE06-D3(BJ)": -2.32, "ωB97M-V": -2.28}, {"member": "amorphous HfO₂ with 6.7 OH per nm²", "note": "One of the face's protons moved to, or well towards, another atom under the bound molecule. The binding includes that, and no barrier to it was searched for.", "r²SCAN+rVV10": -2.39, "rev-vdW-DF2": -2.05, "optB88-vdW": -2.19, "HSE06-D3(BJ)": -2.53, "ωB97M-V": -2.32}, {"member": "amorphous SiO₂ with 4.1 OH per nm²", "r²SCAN+rVV10": -1.38, "rev-vdW-DF2": -1.14, "optB88-vdW": -1.25, "HSE06-D3(BJ)": -1.35, "ωB97M-V": -1.32}, {"member": "bare Mo(110)", "note": "No bound state of the whole molecule was found. The search for poses also met a reacted state (GaCl₃ → Ga* + Cl* + Cl* + Cl*) at about -5.8 eV in r²SCAN+rVV10, below the bound molecule and every product on the surface that is given. No path to it is given, so the molecule may be held more firmly than these values and rates suggest."}, {"member": "bare TiN(100)", "note": "The bound molecule has a bond far longer than in the gas (Ga–Cl, by 27%), so it's only loosely called whole.", "r²SCAN+rVV10": -3.41, "rev-vdW-DF2": -3.25, "optB88-vdW": -3.56}], "agreement": {"margin": 0.03, "all methods": {"on_each_member's_sign": {"agree": 4, "disagree": 0}, "on_each_pair's_order": {"agree": 6, "disagree": 0}}, "rev-vdW-DF2 against r²SCAN+rVV10": {"on_each_member's_sign": {"agree": 4, "disagree": 0}, "on_each_pair's_order": {"agree": 6, "disagree": 0}, "mean_difference": 0.28, "mean_absolute_difference_as_percent_of_the_mean_size": 11.9, "mean_absolute_difference_in_changes_between_members_as_percent_of_their_mean_size": 12.2}, "optB88-vdW against r²SCAN+rVV10": {"on_each_member's_sign": {"agree": 4, "disagree": 0}, "on_each_pair's_order": {"agree": 6, "disagree": 0}, "mean_difference": 0.0975, "mean_absolute_difference_as_percent_of_the_mean_size": 7.3, "mean_absolute_difference_in_changes_between_members_as_percent_of_their_mean_size": 18.5}, "HSE06-D3(BJ) against r²SCAN+rVV10": {"on_each_member's_sign": {"agree": 3, "disagree": 0}, "on_each_pair's_order": {"agree": 3, "disagree": 0}, "mean_difference": -0.06, "mean_absolute_difference_as_percent_of_the_mean_size": 4.0, "mean_absolute_difference_in_changes_between_members_as_percent_of_their_mean_size": 16.8}, "ωB97M-V against r²SCAN+rVV10": {"on_each_member's_sign": {"agree": 3, "disagree": 0}, "on_each_pair's_order": {"agree": 3, "disagree": 0}, "mean_difference": 0.0333, "mean_absolute_difference_as_percent_of_the_mean_size": 2.7, "mean_absolute_difference_in_changes_between_members_as_percent_of_their_mean_size": 9.9}}}, {"quantity": "the energy of the fastest reaction's top, from the reactants, in eV", "methods_and_checks": ["Plane-wave PAW DFT on slabs in the DFT code. Learned potentials proposed the structures, r²SCAN+rVV10 converged them, and any other method is a single point on those. Energies have no zero-point terms. The fastest of the searched reactions is taken for each member, by transition-state theory at 250 °C and 10 Pa, so its sort can change along the series. No rate can exceed the gas's collisions with a site. A star marks what is bound to the surface, and an amorphous face is one small patch, whose sites may not be typical. A product can fall back until its by-product leaves, or until a further step uses it up, which is assumed to take a second. An H atom that splits off an arriving molecule on a metal is assumed not to return. This method's transition states missed our check against measurements: r²SCAN+rVV10 put 18 of 19, mostly of small molecules on silicon and metals, lower against the gas than experiments do, and was off by 0.38 eV on average (76% of their mean size, or 3.7 decades in a rate at 250 °C), and rev-vdW-DF2 by 0.30 eV (59%). A second check judged r²SCAN+rVV10's mean errors by pass marks that we fixed beforehand. Its measurements are mostly of small molecules, and its desorptions mostly of weakly bound ones, near 200 K. The 55 free-energy barriers to desorption from metals were 22% off, mostly too high, which passes, but is no better than guessing one value for all (rev-vdW-DF2 was 30% off, mostly too low, and misses). Without Au and Ag r²SCAN+rVV10's error is 32%, which would miss. The 31 on bare oxides and graphite were 18% off, which passes (rev-vdW-DF2 was 29% off, and misses). The 20 prefactors of desorption were 1.5 decades off, mostly too high, which only just passes, but is no better than guessing one value for all. The 16 free-energy barriers to a first reaction on metals were 26% off, mostly too low, which misses (rev-vdW-DF2 was 26% off, mostly too low, and misses). The 14 free-energy barriers to a layer's decomposition on metals were 51% off, mostly too high, which misses, and is no better than guessing one value for all (rev-vdW-DF2 was 50% off, and misses). The worst was four times too high, in a perfect layer that left its fragments no free site, and 3 more layers gave no value. The 10 chances that a precursor reacts at a collision were 4.2 decades off, too high in 8, which misses, and is no better than guessing one value for all (rev-vdW-DF2 was 4.0 decades off, too high in 8, and misses). About half of those references are our estimates from the dose that saturates a face, whereas the calculation is for its best site. The 12 chances that H₂ or CH₄ reacts at a collision with a metal were 1.6 decades off, too high in 12, which passes (rev-vdW-DF2 was 1.0 decades off, too high in 10, and passes). The 43 full layers' densities were 27% off, which misses. On metals the outcome was right for 42 of 43 molecules that react on heating, and 18 of 27 that leave whole, which misses. Another 5 of its slowest cases hadn't ended. No rate was checked for a precursor of Mo, Ru or Hf, on a native oxide, or for any precursor on a layer. These are calculated steps on ideal slabs, and no forecast of whether or where a film grows, even where the methods agree. A rule that we built on such steps called 22 of 50 published cases of selective deposition rightly (44%), where always saying “no selectivity” gets 25."], "members": [{"member": "amorphous Al₂O₃ with 7.2 OH per nm²", "note": "O–H* + GaCl₃ → O–GaCl₂* + HCl. One of its bonds parts where no saddle was located, so its saddle is that of another stage. Another reaction is quicker, but mostly turns back (GaCl₃ → GaCl₂* + Cl*). One of the face's protons moved to, or well towards, another atom under the bound molecule. The binding includes that, and no barrier to it was searched for.", "r²SCAN+rVV10": -0.97, "rev-vdW-DF2": -0.66, "optB88-vdW": -0.8, "HSE06-D3(BJ)": -0.99, "ωB97M-V": -0.91}, {"member": "amorphous SiO₂ with 4.1 OH per nm²", "note": "O–H* + GaCl₃ → O–GaCl₂* + HCl. In r²SCAN+rVV10 its products lie 0.38 eV above that top, which can matter more to its rate.", "r²SCAN+rVV10": -0.58, "rev-vdW-DF2": -0.35, "optB88-vdW": -0.45, "HSE06-D3(BJ)": -0.46, "ωB97M-V": -0.38}, {"member": "bare Mo(110)", "note": "GaCl₃ → Ga* + Cl* + Cl* + Cl*, in which further bonds part too. A path with no barrier was found. In its product's settled form a further bond (Ga–Cl) is 38% longer than in the gas, and so has all but parted. Bonds other than its own changed too, and the energies include that. The search for poses also met a reacted state (GaCl₃ → Ga* + Cl* + Cl* + Cl*) at about -5.8 eV in r²SCAN+rVV10, below the bound molecule and every product on the surface that is given. No path to it is given, so the molecule may be held more firmly than these values and rates suggest."}, {"member": "bare TiN(100)", "note": "GaCl₃ → GaCl₂* + Cl*. One of its bonds parts where no saddle was located, so its saddle is that of another stage. The bound molecule has a bond far longer than in the gas (Ga–Cl, by 27%), so it's only loosely called whole.", "r²SCAN+rVV10": -3.05, "rev-vdW-DF2": -2.8, "optB88-vdW": -3.06}], "agreement": {"margin": 0.03, "all methods": {"on_each_member's_sign": {"agree": 3, "disagree": 0}, "on_each_pair's_order": {"agree": 3, "disagree": 0}}, "rev-vdW-DF2 against r²SCAN+rVV10": {"on_each_member's_sign": {"agree": 3, "disagree": 0}, "on_each_pair's_order": {"agree": 3, "disagree": 0}, "mean_difference": 0.263, "mean_absolute_difference_as_percent_of_the_mean_size": 17.2, "mean_absolute_difference_in_changes_between_members_as_percent_of_their_mean_size": 3.2}, "optB88-vdW against r²SCAN+rVV10": {"on_each_member's_sign": {"agree": 3, "disagree": 0}, "on_each_pair's_order": {"agree": 3, "disagree": 0}, "mean_difference": 0.0967, "mean_absolute_difference_as_percent_of_the_mean_size": 6.7, "mean_absolute_difference_in_changes_between_members_as_percent_of_their_mean_size": 7.3}, "HSE06-D3(BJ) against r²SCAN+rVV10": {"on_each_member's_sign": {"agree": 2, "disagree": 0}, "on_each_pair's_order": {"agree": 1, "disagree": 0}, "mean_difference": 0.05, "mean_absolute_difference_as_percent_of_the_mean_size": 9.0, "mean_absolute_difference_in_changes_between_members_as_percent_of_their_mean_size": 35.9}, "ωB97M-V against r²SCAN+rVV10": {"on_each_member's_sign": {"agree": 2, "disagree": 0}, "on_each_pair's_order": {"agree": 1, "disagree": 0}, "mean_difference": 0.13, "mean_absolute_difference_as_percent_of_the_mean_size": 16.8, "mean_absolute_difference_in_changes_between_members_as_percent_of_their_mean_size": 35.9}}}, {"quantity": "the fastest reaction's barrier from the bound molecule, in eV", "methods_and_checks": ["Plane-wave PAW DFT on slabs in the DFT code. Learned potentials proposed the structures, r²SCAN+rVV10 converged them, and any other method is a single point on those. Energies have no zero-point terms. The fastest of the searched reactions is taken for each member, by transition-state theory at 250 °C and 10 Pa, so its sort can change along the series. No rate can exceed the gas's collisions with a site. A star marks what is bound to the surface, and an amorphous face is one small patch, whose sites may not be typical. A product can fall back until its by-product leaves, or until a further step uses it up, which is assumed to take a second. An H atom that splits off an arriving molecule on a metal is assumed not to return. This method's transition states missed our check against measurements: r²SCAN+rVV10 put 18 of 19, mostly of small molecules on silicon and metals, lower against the gas than experiments do, and was off by 0.38 eV on average (76% of their mean size, or 3.7 decades in a rate at 250 °C), and rev-vdW-DF2 by 0.30 eV (59%). A second check judged r²SCAN+rVV10's mean errors by pass marks that we fixed beforehand. Its measurements are mostly of small molecules, and its desorptions mostly of weakly bound ones, near 200 K. The 55 free-energy barriers to desorption from metals were 22% off, mostly too high, which passes, but is no better than guessing one value for all (rev-vdW-DF2 was 30% off, mostly too low, and misses). Without Au and Ag r²SCAN+rVV10's error is 32%, which would miss. The 31 on bare oxides and graphite were 18% off, which passes (rev-vdW-DF2 was 29% off, and misses). The 20 prefactors of desorption were 1.5 decades off, mostly too high, which only just passes, but is no better than guessing one value for all. The 16 free-energy barriers to a first reaction on metals were 26% off, mostly too low, which misses (rev-vdW-DF2 was 26% off, mostly too low, and misses). The 14 free-energy barriers to a layer's decomposition on metals were 51% off, mostly too high, which misses, and is no better than guessing one value for all (rev-vdW-DF2 was 50% off, and misses). The worst was four times too high, in a perfect layer that left its fragments no free site, and 3 more layers gave no value. The 10 chances that a precursor reacts at a collision were 4.2 decades off, too high in 8, which misses, and is no better than guessing one value for all (rev-vdW-DF2 was 4.0 decades off, too high in 8, and misses). About half of those references are our estimates from the dose that saturates a face, whereas the calculation is for its best site. The 12 chances that H₂ or CH₄ reacts at a collision with a metal were 1.6 decades off, too high in 12, which passes (rev-vdW-DF2 was 1.0 decades off, too high in 10, and passes). The 43 full layers' densities were 27% off, which misses. On metals the outcome was right for 42 of 43 molecules that react on heating, and 18 of 27 that leave whole, which misses. Another 5 of its slowest cases hadn't ended. No rate was checked for a precursor of Mo, Ru or Hf, on a native oxide, or for any precursor on a layer. These are calculated steps on ideal slabs, and no forecast of whether or where a film grows, even where the methods agree. A rule that we built on such steps called 22 of 50 published cases of selective deposition rightly (44%), where always saying “no selectivity” gets 25."], "members": [{"member": "amorphous Al₂O₃ with 7.2 OH per nm²", "note": "O–H* + GaCl₃ → O–GaCl₂* + HCl. One of its bonds parts where no saddle was located, so its saddle is that of another stage. Another reaction is quicker, but mostly turns back (GaCl₃ → GaCl₂* + Cl*). One of the face's protons moved to, or well towards, another atom under the bound molecule. The binding includes that, and no barrier to it was searched for.", "r²SCAN+rVV10": 1.29, "rev-vdW-DF2": 1.21, "optB88-vdW": 1.24, "HSE06-D3(BJ)": 1.33, "ωB97M-V": 1.37}, {"member": "amorphous SiO₂ with 4.1 OH per nm²", "note": "O–H* + GaCl₃ → O–GaCl₂* + HCl. In r²SCAN+rVV10 its products lie 0.38 eV above that top, which can matter more to its rate.", "r²SCAN+rVV10": 0.8, "rev-vdW-DF2": 0.79, "optB88-vdW": 0.8, "HSE06-D3(BJ)": 0.89, "ωB97M-V": 0.94}, {"member": "bare TiN(100)", "note": "GaCl₃ → GaCl₂* + Cl*. One of its bonds parts where no saddle was located, so its saddle is that of another stage. The bound molecule has a bond far longer than in the gas (Ga–Cl, by 27%), so it's only loosely called whole.", "r²SCAN+rVV10": 0.36, "rev-vdW-DF2": 0.45, "optB88-vdW": 0.5}], "agreement": {"margin": 0.03, "all methods": {"on_each_member's_sign": {"agree": 3, "disagree": 0}, "on_each_pair's_order": {"agree": 3, "disagree": 0}}, "rev-vdW-DF2 against r²SCAN+rVV10": {"on_each_member's_sign": {"agree": 3, "disagree": 0}, "on_each_pair's_order": {"agree": 3, "disagree": 0}, "mean_difference": 0.0, "mean_absolute_difference_as_percent_of_the_mean_size": 7.3, "mean_absolute_difference_in_changes_between_members_as_percent_of_their_mean_size": 18.3}, "optB88-vdW against r²SCAN+rVV10": {"on_each_member's_sign": {"agree": 3, "disagree": 0}, "on_each_pair's_order": {"agree": 3, "disagree": 0}, "mean_difference": 0.03, "mean_absolute_difference_as_percent_of_the_mean_size": 7.8, "mean_absolute_difference_in_changes_between_members_as_percent_of_their_mean_size": 20.4}, "HSE06-D3(BJ) against r²SCAN+rVV10": {"on_each_member's_sign": {"agree": 2, "disagree": 0}, "on_each_pair's_order": {"agree": 1, "disagree": 0}, "mean_difference": 0.065, "mean_absolute_difference_as_percent_of_the_mean_size": 6.2, "mean_absolute_difference_in_changes_between_members_as_percent_of_their_mean_size": 10.2}, "ωB97M-V against r²SCAN+rVV10": {"on_each_member's_sign": {"agree": 2, "disagree": 0}, "on_each_pair's_order": {"agree": 1, "disagree": 0}, "mean_difference": 0.11, "mean_absolute_difference_as_percent_of_the_mean_size": 10.5, "mean_absolute_difference_in_changes_between_members_as_percent_of_their_mean_size": 12.2}}}, {"quantity": "the fastest reaction's effective free-energy barrier G at 250 °C and 10 Pa, in eV, such that its rate for a site is (kT/h) exp(−G/kT)", "methods_and_checks": ["Plane-wave PAW DFT on slabs in the DFT code. Learned potentials proposed the structures, r²SCAN+rVV10 converged them, and any other method is a single point on those. Energies have no zero-point terms. The fastest of the searched reactions is taken for each member, by transition-state theory at 250 °C and 10 Pa, so its sort can change along the series. No rate can exceed the gas's collisions with a site. A star marks what is bound to the surface, and an amorphous face is one small patch, whose sites may not be typical. A product can fall back until its by-product leaves, or until a further step uses it up, which is assumed to take a second. An H atom that splits off an arriving molecule on a metal is assumed not to return. This method's transition states missed our check against measurements: r²SCAN+rVV10 put 18 of 19, mostly of small molecules on silicon and metals, lower against the gas than experiments do, and was off by 0.38 eV on average (76% of their mean size, or 3.7 decades in a rate at 250 °C), and rev-vdW-DF2 by 0.30 eV (59%). A second check judged r²SCAN+rVV10's mean errors by pass marks that we fixed beforehand. Its measurements are mostly of small molecules, and its desorptions mostly of weakly bound ones, near 200 K. The 55 free-energy barriers to desorption from metals were 22% off, mostly too high, which passes, but is no better than guessing one value for all (rev-vdW-DF2 was 30% off, mostly too low, and misses). Without Au and Ag r²SCAN+rVV10's error is 32%, which would miss. The 31 on bare oxides and graphite were 18% off, which passes (rev-vdW-DF2 was 29% off, and misses). The 20 prefactors of desorption were 1.5 decades off, mostly too high, which only just passes, but is no better than guessing one value for all. The 16 free-energy barriers to a first reaction on metals were 26% off, mostly too low, which misses (rev-vdW-DF2 was 26% off, mostly too low, and misses). The 14 free-energy barriers to a layer's decomposition on metals were 51% off, mostly too high, which misses, and is no better than guessing one value for all (rev-vdW-DF2 was 50% off, and misses). The worst was four times too high, in a perfect layer that left its fragments no free site, and 3 more layers gave no value. The 10 chances that a precursor reacts at a collision were 4.2 decades off, too high in 8, which misses, and is no better than guessing one value for all (rev-vdW-DF2 was 4.0 decades off, too high in 8, and misses). About half of those references are our estimates from the dose that saturates a face, whereas the calculation is for its best site. The 12 chances that H₂ or CH₄ reacts at a collision with a metal were 1.6 decades off, too high in 12, which passes (rev-vdW-DF2 was 1.0 decades off, too high in 10, and passes). The 43 full layers' densities were 27% off, which misses. On metals the outcome was right for 42 of 43 molecules that react on heating, and 18 of 27 that leave whole, which misses. Another 5 of its slowest cases hadn't ended. No rate was checked for a precursor of Mo, Ru or Hf, on a native oxide, or for any precursor on a layer. These are calculated steps on ideal slabs, and no forecast of whether or where a film grows, even where the methods agree. A rule that we built on such steps called 22 of 50 published cases of selective deposition rightly (44%), where always saying “no selectivity” gets 25."], "members": [{"member": "amorphous Al₂O₃ with 7.2 OH per nm²", "note": "O–H* + GaCl₃ → O–GaCl₂* + HCl. One of its bonds parts where no saddle was located, so its saddle is that of another stage. Another reaction is quicker, but mostly turns back (GaCl₃ → GaCl₂* + Cl*). In r²SCAN+rVV10 that rate is 10^0.3 s⁻¹. Even unreacted, the molecule stays bound for over a second. One of the face's protons moved to, or well towards, another atom under the bound molecule. The binding includes that, and no barrier to it was searched for.", "r²SCAN+rVV10": 1.32, "rev-vdW-DF2": 1.25, "optB88-vdW": 1.28, "HSE06-D3(BJ)": 1.37, "ωB97M-V": 1.41}, {"member": "amorphous SiO₂ with 4.1 OH per nm²", "note": "O–H* + GaCl₃ → O–GaCl₂* + HCl. In r²SCAN+rVV10 its products lie 0.38 eV above that top, which can matter more to its rate. In r²SCAN+rVV10 that rate is 10^4.1 s⁻¹.", "r²SCAN+rVV10": 0.93, "rev-vdW-DF2": 1.07, "optB88-vdW": 0.98, "HSE06-D3(BJ)": 0.98, "ωB97M-V": 1.04}, {"member": "bare Mo(110)", "note": "GaCl₃ → Ga* + Cl* + Cl* + Cl*, in which further bonds part too. A path with no barrier was found. In its product's settled form a further bond (Ga–Cl) is 38% longer than in the gas, and so has all but parted. Bonds other than its own changed too, and the energies include that. In r²SCAN+rVV10 that rate is 10^4.2 s⁻¹. The search for poses also met a reacted state (GaCl₃ → Ga* + Cl* + Cl* + Cl*) at about -5.8 eV in r²SCAN+rVV10, below the bound molecule and every product on the surface that is given. No path to it is given, so the molecule may be held more firmly than these values and rates suggest.", "r²SCAN+rVV10": 0.91, "rev-vdW-DF2": 0.91, "optB88-vdW": 0.91}, {"member": "bare TiN(100)", "note": "GaCl₃ → GaCl₂* + Cl*. One of its bonds parts where no saddle was located, so its saddle is that of another stage. No value is given, since a reaction is crossed far faster than any lasts, so that the rate would rest on what happens next. Even unreacted, the molecule stays bound for over a second. The bound molecule has a bond far longer than in the gas (Ga–Cl, by 27%), so it's only loosely called whole."}], "agreement": {"margin": 0.05, "all methods": {"on_each_member's_sign": {"agree": 3, "disagree": 0}, "on_each_pair's_order": {"agree": 2, "disagree": 0, "too_close_to_tell": 1}}, "rev-vdW-DF2 against r²SCAN+rVV10": {"on_each_member's_sign": {"agree": 3, "disagree": 0}, "on_each_pair's_order": {"agree": 2, "disagree": 0, "too_close_to_tell": 1}, "mean_difference": 0.0233, "mean_absolute_difference_as_percent_of_the_mean_size": 6.6, "mean_absolute_difference_in_changes_between_members_as_percent_of_their_mean_size": 51.2}, "optB88-vdW against r²SCAN+rVV10": {"on_each_member's_sign": {"agree": 3, "disagree": 0}, "on_each_pair's_order": {"agree": 2, "disagree": 0, "too_close_to_tell": 1}, "mean_difference": 0.00333, "mean_absolute_difference_as_percent_of_the_mean_size": 2.8, "mean_absolute_difference_in_changes_between_members_as_percent_of_their_mean_size": 22.0}, "HSE06-D3(BJ) against r²SCAN+rVV10": {"on_each_member's_sign": {"agree": 2, "disagree": 0}, "on_each_pair's_order": {"agree": 1, "disagree": 0}, "mean_difference": 0.05, "mean_absolute_difference_as_percent_of_the_mean_size": 4.4, "mean_absolute_difference_in_changes_between_members_as_percent_of_their_mean_size": 0.0}, "ωB97M-V against r²SCAN+rVV10": {"on_each_member's_sign": {"agree": 2, "disagree": 0}, "on_each_pair's_order": {"agree": 1, "disagree": 0}, "mean_difference": 0.1, "mean_absolute_difference_as_percent_of_the_mean_size": 8.9, "mean_absolute_difference_in_changes_between_members_as_percent_of_their_mean_size": 5.1}}}]}